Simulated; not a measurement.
{"formula": "NdCoSb2", "space_group": "P4/nmm", "property": "Bader charges", "method": {"name": "r²SCAN, with Bader's analysis of the density", "program": "our DFT code", "known_error": "In our tests on ten compounds of lanthanides with 4f in the core, our DFT code's charge on the lanthanide was 0.03 to 0.08 e higher than VASP's, and no other element's differed by more."}, "notes": ["Sites are numbered by element in the order of the structure's list, and are given only where an element's atoms differ by 0.05 e or more.", "A Bader charge is not an oxidation state: in a salt it's usually smaller, and in an alloy it also counts how the atoms share the space.", "Our own script averages the atoms' charges, and gives any maximum of the density on a bond between two like atoms of a non-metal or metalloid to those atoms.", "Electrons between the atoms, as in an electride, count as an atom's unless the density has a maximum there.", "The values leave out spin–orbit coupling.", "The remaining notes are on the crystal's structure and ground state.", "Nd is calculated as trivalent, with its 4f electrons held in the core, so their moment and levels are left out. Its PAW file is pslibrary's, regenerated with an added f projector that was set by agreement with VASP.", "r²SCAN puts the magnetic metals Cr, Fe and Co too low in energy beside many of their compounds, so one that has been made can seem unstable, most of all where that element is among its competing phases.", "The ground state's values with spin–orbit coupling are our DFT code's without it, plus the changes that VASP finds in r²SCAN, since our DFT code can't add it with our PAW files that hold 4f electrons in the core.", "r²SCAN can give a metal moments that are too large, or that the real one lacks, and can choose the wrong order."], "caution": "The crystal's structure or ground state is in some doubt; see the notes after the results.", "structure": {"origin_choice": 2, "cell": {"a": 4.385, "c": 9.85}, "sites": [["Nd", "2c", 0.25, 0.25, 0.2397], ["Co", "2a", 0.75, 0.25, 0], ["Sb", "2b", 0.75, 0.25, 0.5], ["Sb", "2c", 0.25, 0.25, 0.8676]], "relaxed_in": "r²SCAN", "starting_structure": "a calculated one from the Materials Project"}, "values": {"mean_charges_e": {"Nd": 1.52, "Co": -0.23, "Sb": -0.65}, "charges_of_unlike_sites_e": {"Sb1": -0.58, "Sb2": -0.71}, "mean_basin_volumes_Å3": {"Nd": 20.5, "Co": 14.6, "Sb": 29.8}}, "ground_state": {"method": "r²SCAN", "program": "our DFT code", "energy_above_hull_meV_per_atom": 87, "magnetic_order_without_4f_moments": "antiferromagnetic"}, "notes_on_the_results": {"notes": ["The remaining notes are on the crystal's structure and ground state.", "In its magnetic order, a distortion strains the crystal by up to 0.2% and shifts atoms by up to 0.04 Å, which is averaged out in the structure that is given."]}, "run_times": {"this_property": ["Our DFT code, r²SCAN single point with Bader charges (32 atoms, 128 k-points, spin-polarised): 2.9 min on 16 vCPUs (AMD EPYC)."]}}